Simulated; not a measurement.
{"formula": "Zr6Co2Ir", "space_group": "Immm", "property": "orbital make-up of the electronic states", "method": {"name": "r²SCAN, with Löwdin's projections of the states", "program": "our DFT code", "known_error": "In our tests on 61 crystals, our DFT code and VASP agreed within 0.05 eV on a centre and 1 point on a share nine times in ten, but another choice of orbitals often changes a share by 10 to 60% of itself, and typically moves a centre by 0.1 eV, or by 0.3 for an early metal's d and 0.7 for a metal's p."}, "notes": ["Our DFT code projects the states on free atoms' orbitals, made orthogonal by Löwdin's method, and our own script averages over energy, so counts and shares are approximate.", "A shell's centre is the mean energy of the middle 80% of its filled states, over all its element's atoms, and its marks are the means around their 10% and 90% points. Its count includes its share of the bonds, so a formally empty shell has one too.", "Energies are from the Fermi level, and states are counted down to −12 eV, or −17 for Zr 4d. A shell may have gaps between its marks, so its centre is a mean and needn't be a level. Weight in a distant band can pull a mark far out, and the centre too.", "Densities of states are of both spins, and are converged to about 5%, except beside narrow peaks and in dips. Those at the Fermi level are averaged over about 0.1 eV, so beside a steep edge they take in its tail.", "The rest of the states lies in shells that aren't named, such as most elements' outer s, or in no orbital, as between the atoms. Most metals' empty p shells aren't projected on, so their neighbours' counts and shares take in part of that weight.", "These states are calculated without spin–orbit coupling, which would split Ir 5d.", "The remaining notes are on the crystal's structure and ground state.", "r²SCAN puts the magnetic metals Cr, Fe and Co too low in energy beside many of their compounds, so one that has been made can seem unstable, most of all where that element is among its competing phases."], "values": {"filled_shells": {"Zr 4d": {"electrons_per_atom": 3.1, "centre_eV": -2.01, "lower_mark_eV": -3.9, "upper_mark_eV": -0.4}, "Co 3d": {"electrons_per_atom": 7.9, "centre_eV": -2.05, "lower_mark_eV": -3.1, "upper_mark_eV": -0.9}, "Ir 5d": {"electrons_per_atom": 7.9, "centre_eV": -3.19, "lower_mark_eV": -4.1, "upper_mark_eV": -1.8}}, "states_at_the_fermi_level_per_eV_per_atom": 0.87, "mean_states_per_eV_per_atom_in_ranges_from_the_fermi_level": {"−1.5 to 0 eV": 1.03, "−0.3 to 0 eV": 0.87, "0 to 0.3 eV": 0.86, "0 to 1.5 eV": 1.16}, "shares_at_the_fermi_level_percent": {"Zr 4d": 69, "Co 3d": 12, "Ir 5d": 3, "the rest": 16}, "states_at_the_fermi_level_per_eV_per_atom_of_its_element": {"Zr 4d": 0.9, "Co 3d": 0.46, "Ir 5d": 0.23}}, "structure": {"cell": {"a": 8.64, "b": 8.681, "c": 9.106}, "sites": [["Zr", "8l", 0, 0.308, 0.2376], ["Zr", "8m", 0.1986, 0, 0.1703], ["Zr", "8n", 0.2914, 0.319, 0], ["Co", "4g", 0, 0.1544, 0], ["Co", "4i", 0, 0, 0.3652], ["Ir", "2b", 0, 0.5, 0.5], ["Ir", "2d", 0.5, 0, 0.5]], "relaxed_in": "r²SCAN", "starting_structure": "a calculated one from the Alexandria database"}, "ground_state": {"method": "r²SCAN", "program": "our DFT code", "energy_above_hull_meV_per_atom": 51, "magnetic_order": "none"}, "notes_on_the_results": {"notes": ["Within 1.5 eV of the Fermi level the density of states, per eV and atom and averaged over about 0.1 eV, is highest (1.47) at +1.35 eV. Within 1.5 eV of the Fermi level it is lowest (0.82) at −0.85 eV."]}, "run_times": {"this_property": ["Our DFT code, r²SCAN single point with density of states (18 atoms, 6×6×6 k-mesh, 11×11×11 k-mesh for the density of states): 2.1 min on 16 vCPUs (Intel Xeon)."]}}